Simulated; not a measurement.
{"formula": "Ag2BeSiS4", "space_group": "I-4", "property": "infrared spectrum", "method": {"name": "r²SCAN, from the harmonic vibrations at Γ and the Born charges", "program": "dft", "known_error": "In our tests of r²SCAN on 200 measured infrared and Raman lines of 41 crystals, half of the frequencies were within 1.6% and nine in ten within 7%, soft ones worst, but no intensity was compared with a measurement."}, "notes": ["By symmetry, the optical modes are 3A, seen in Raman spectra alone; and 6B + 6E, seen in both Raman and infrared spectra.", "The lines are at their harmonic, transverse frequencies. Stability away from Γ wasn't calculated. Only some are described one by one, mostly the strongest. Intensities are areas, averaged over directions and for a mole of the formula as it's written. A relative one has the largest as 100. Brackets give the direction of the field that is absorbed. Only the main shares of the kinetic energy are given. A line with no motion named may still stretch bonds.", "The remaining notes are on the crystal's structure and ground state.", "r²SCAN puts Cu's and Ag's filled d levels too high, so such a compound's gap is typically 0.6 to 1.1 eV too narrow, and can close."], "caution": "Some of these results are doubtful; see the notes after them.", "structure": {"cell": {"a": 5.63, "c": 9.645}, "sites": [["Ag", "2a", 0, 0, 0], ["Ag", "2c", 0, 0.5, 0.25], ["Be", "2b", 0, 0, 0.5], ["Si", "2d", 0, 0.5, 0.75], ["S", "8g", 0.1858, 0.25, 0.6232]], "relaxed_in": "r²SCAN", "starting_structure": "a calculated one from the Alexandria database"}, "values": {"infrared_active_lines": 12, "strongest_line_cm-1": 522, "its_intensity_km_per_mol": 1235, "total_intensity_km_per_mol": 3560, "highest_polar_longitudinal_frequency_cm-1": 569, "lines": [{"frequency_cm-1": 39, "symmetry": "E (⊥ c)", "relative_intensity": 0, "raman_active": true, "kinetic_energy": "Ag 84%"}, {"frequency_cm-1": 127, "symmetry": "E (⊥ c)", "relative_intensity": 6, "raman_active": true, "kinetic_energy": "Ag 42%, S 40%"}, {"frequency_cm-1": 218, "symmetry": "E (⊥ c)", "relative_intensity": 2, "raman_active": true, "kinetic_energy": "S 85%"}, {"frequency_cm-1": 251, "symmetry": "B (∥ c)", "relative_intensity": 12, "raman_active": true, "kinetic_energy": "S 83%"}, {"frequency_cm-1": 265, "symmetry": "E (⊥ c)", "relative_intensity": 5, "raman_active": true, "kinetic_energy": "S 70%, Si 18%"}, {"frequency_cm-1": 474, "symmetry": "B (∥ c)", "relative_intensity": 73, "raman_active": true, "kinetic_energy": "Be 59%, S 34%", "motion": "stretches Be–S"}, {"frequency_cm-1": 488, "symmetry": "E (⊥ c)", "relative_intensity": 82, "raman_active": true, "kinetic_energy": "S 40%, Si 34%, Be 26%", "motion": "stretches Si–S and Be–S"}, {"frequency_cm-1": 496, "symmetry": "B (∥ c)", "relative_intensity": 7, "raman_active": true, "kinetic_energy": "Si 54%, Be 23%, S 22%", "motion": "stretches Si–S"}, {"frequency_cm-1": 522, "symmetry": "E (⊥ c)", "relative_intensity": 100, "raman_active": true, "kinetic_energy": "Be 57%, Si 27%, S 16%", "motion": "stretches Be–S"}], "all_absorbing_lines_cm-1": [39, 57, 86, 127, 218, 251, 265, 289, 474, 488, 496, 522], "their_relative_intensities": [0, 0, 1, 6, 2, 12, 5, 0, 73, 82, 7, 100]}, "ground_state": {"method": "r²SCAN", "program": "dft", "energy_above_hull_meV_per_atom": 0, "magnetic_order": "none"}, "notes_on_the_results": {"notes": ["The second strongest line, at 488 cm⁻¹, is 82% as strong as the strongest, so a small error could make them change places.", "The Born charges, as means over directions and each element's atoms, are 1.03 for Ag, 1.95 for Be, 3.04 for Si and −1.77 for S."]}, "run_times": {"this_property": ["r²SCAN DFPT Γ-point phonons, permittivity and Born charges with their ground state (8 atoms, 5×5×5 k-mesh, 6×6×6 k-mesh for the field's response in a reduced basis): 98 s on 16 vCPUs (AMD EPYC)."]}}